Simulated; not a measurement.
{"property": "capture of carriers at a defect's level", "host": "β-Si₃N₄", "formula": "Si3N4", "space_group": "P6_3/m", "defect": "a vacancy of N next to a vacancy of Si", "symbol": "v_N–v_Si", "level": "(-2/-3)", "lies_on": "site 1 of N's 2 kinds (3 Si at a mean 1.73 Å in the crystal)", "series": ["Capture at the levels of v_N–v_Si in β-Si₃N₄", "Capture at the (-2/-3) level of v_N in β-Si₃N₄, alone and with a neighbouring defect", "Capture at the (-2/-3) level of v_Si in β-Si₃N₄, alone and with a neighbouring defect"], "method": "Every value is calculated by DFT, and not measured, in our plane-wave PAW DFT code. Each is under its method's name: the screened hybrid HSE06; DD-r²SCAN, which is r²SCAN with a share of 1/ε∞ = 0.248 of unscreened exact exchange; the middle-range hybrid HISS; or plain r²SCAN, whose gap is too narrow. The cell has 168 sites, on r²SCAN's lattice, with one mean-value k-point and smooth cutoffs centred on 480 eV (HSE06 and HISS) and 510 eV (DD-r²SCAN and r²SCAN). Each charge's start came from a search of many sites, shapes and spins in r²SCAN and HSE06, on an earlier build. HSE06 relaxed those starts. To find two states that a downhill path joins, one charge's structure is then given the other charge and relaxed. Each method relaxed both states at those spins, and followed each along the line through the minima, with closed shells kept unpolarised. Lower electronic states were searched for at both minima's structures, and not at the other points. The points take a looser SCF tolerance than the default, which moved a test's energy by under 0.2 meV. Where the carrier leaves its orbital on the defect, the difference of the two curves is extended as a straight line. Levels have Kumagai and Oba's correction (Phys. Rev. B 89, 195205), and count from that method's own band edges. The ions beyond the cell are added, as a second vibration that a point charge displaces, to the relaxation energies, Huang–Rhys factors, light, barriers and cross-sections. Cross-sections follow Alkauskas, Yan and Van de Walle (Phys. Rev. B 90, 075202), on each method's anharmonic curves. All take HSE06's electron–phonon coupling with the bands within 26 meV of the edge, uncorrected for the cell's charge, and a point charge's Sommerfeld factor at HSE06's harmonic mean mass. That analysis is by our own code. There is no spin–orbit coupling, dispersion term, vibrational entropy or narrowing of the gap by vibrations.", "lab_check": {"result": "This kind missed most of the marks that were set before it was compared with measurements. Only its levels passed. The figures are HSE06's, mostly for Si, Ge and GaN, and no gate oxide or silicon nitride was checked.", "levels": "Passed in HSE06 and DD-r²SCAN, and missed in the other two. 55 of 57 were found, and missed by 0.13 eV on average (10% of the gap), and by up to 0.67. DD-r²SCAN's missed by 0.13, HISS's by 0.18 and r²SCAN's by 0.28. Differences within a host missed by 0.14 eV, which is 90% of their mean size, though those over 0.2 eV had the right sign in 93% of pairs. The only three in oxides (Ga₂O₃ and ZnO) were all about 0.4 eV too shallow (34 to 71% of their depth). HSE06's gaps of GaN and AlN are 8% too narrow, and the other hybrids' 5 to 16% too wide. Oxides' gaps may be further off.", "relaxation_energies": "Missed. 20 were too large by 0.17 eV on average (53% of the measured mean), as an offset and not a factor, and the other hybrids' were larger still. In GaN about 0.07 eV of that comes from how the measured ones are defined. Changes within a host were good to 28%, and those over 0.1 eV had the right sign in 96% of pairs. Ten phonon energies were 37% too low, largely as they leave out the ions beyond the cell.", "light": "Missed. All 16 energies were too low, by 0.45 eV on average (17%; DD-r²SCAN's missed by 12% and HISS's by 11%) and by up to 1.3 in ZnO, though changes over 0.2 eV within a host all had the right sign. Ten widths in GaN were within 11% on average, but their order was unreliable.", "cross_sections": "Missed badly. 30 of 44 got a value. The 16 that release under three times their relaxation energy were off by a median factor of 10, and by up to 10⁵. The other 14 were off by a median factor of about 6,000, and by up to 10¹⁰ or more, nearly all too low, as were all 7 at attractive centres.", "barriers": "Missed. The cross-sections' own had a value for only 11, which missed by 0.02 eV on average, or as much as their size. Of the 16 classical barriers on the curves, 8 were under 0.1 eV, and the rest were 0.12 to 2.3 eV. So a high barrier or a small cross-section here doesn't show that the real capture is slow."}, "known_error": "A random sample, of 69 levels of 25 defects, was repeated in HSE06 in a cell about twice as large, at one k-point. In gaps over 2 eV the levels moved by 0.3% of the gap on average, the relaxation energies by 1.5% of their mean and the barriers by 5% of theirs. In narrower gaps those were 1.3%, 7% and 27%, the last mostly in a few cases. Cross-sections typically moved under twofold, but at worst by over 10⁵ (in Ge). By the later, fuller set of those repeats, about one in nine distances between the minima, and one in seven Huang–Rhys factors, moved by 10% or more. Searching 26 crossings in all coordinates changed their barriers by about 20% of their mean, and lowered 5 by over 0.1 eV. In a small cell, VASP's HSE06 repeated 172 sums of the two relaxation energies to 0.3% of their mean in the wider gaps, and to 0.5% in the narrower. In one more it ended in another electronic state, and was 55% higher. A barrier that rests on an extended curve is rough. Searching 61 defects again, with three times the random moves, found a lower state at 7 of their 183 stable charges (4%).", "definitions": "Q is the mass-weighted distance along the straight line from the higher charge's minimum (x = 0) to the lower's (x = 1). A charge's relaxation energy is its energy at the other's structure above its own minimum. Its phonon energy is from the cell's curvature along Q about that minimum, and its Huang–Rhys factor counts the phonons in its relaxation. A barrier on the curves is the least classical energy at which the two states meet, with the carrier at its band's edge. Tunnelling or a crossing off the line can make a real activation energy far lower, and a repulsive centre's field adds to it. Marcus's is (released − λ)²/4λ, for the mean relaxation energy λ, where the two are within twofold. A capture is inverted if it releases more than the final charge's relaxation energy. Light's energies are vertical ones, between the level and that band's edge. They're given where they lie in the gap and both charges keep the carrier on the defect, and don't show that it glows. A width is at half height, for a Gaussian. It takes one vibration along the line for all those in the cell, and so is narrower than they would give wherever soft and stiff ones both take part. A cross-section is for direct capture by many phonons alone, into one final structure, and is the coefficient over √(3kT/m), with the density-of-states mass. It leaves out capture through excited or hydrogen-like states, other vibrations, Auger capture and light, so a real one can be far larger. The carrier is taken to be in its band, though many oxides trap holes by themselves. A host's atom between the sites, with an empty site beside it, has sometimes just swung aside by about 1 Å, with its bonds whole. A small v is a vacancy.", "notes_with_values_in_HSE06_unless_they_name_another_method": ["Some of these results are doubtful; see the notes after them."], "band_gap_eV": {"HSE06": 5.77, "DD-r²SCAN": 6.95, "HISS": 6.62, "r²SCAN": 4.99}, "level_above_valence_band_eV": {"HSE06": 2.39, "DD-r²SCAN": 3.03, "HISS": 2.94, "r²SCAN": 1.9}, "distance_between_the_minima_u½Å": {"HSE06": 1.36, "DD-r²SCAN": 1.32, "HISS": 1.31, "r²SCAN": 1.14}, "longest_move_of_an_atom_Å": {"HSE06": 0.16, "DD-r²SCAN": 0.14, "HISS": 0.14, "r²SCAN": 0.14}, "part_of_each_relaxation_energy_from_ions_beyond_the_cell_eV": 0.21, "states": [{"charge": -2, "net_spin_μB": 1, "structure_in_HSE06": "A 4-fold site of Si is empty. A 3-fold site of N is empty. The two empty sites are 1.73 Å apart.", "relaxation_energy_eV": {"HSE06": 0.7, "DD-r²SCAN": 0.86, "HISS": 0.94, "r²SCAN": 0.52}, "phonon_energy_meV": {"HSE06": 51, "DD-r²SCAN": 58, "HISS": 61, "r²SCAN": 47}, "Huang_Rhys_factor": {"HSE06": 11.0, "DD-r²SCAN": 13.0, "HISS": 14.0, "r²SCAN": 8.1}}, {"charge": -3, "net_spin_μB": 0, "structure_in_HSE06": "A 4-fold site of Si is empty. A 3-fold site of N is empty. The two empty sites are 1.73 Å apart.", "relaxation_energy_eV": {"HSE06": 0.88, "DD-r²SCAN": 0.98, "HISS": 1.02, "r²SCAN": 0.68}, "phonon_energy_meV": {"HSE06": 56, "DD-r²SCAN": 62, "HISS": 64, "r²SCAN": 55}, "Huang_Rhys_factor": {"HSE06": 14.0, "DD-r²SCAN": 14.0, "HISS": 14.0, "r²SCAN": 10.0}}], "electron_capture": {"reaction": "v_N–v_Si(-2) + e⁻ → v_N–v_Si(-3)", "centre": "repulsive", "energy_released_eV": {"HSE06": 3.38, "DD-r²SCAN": 3.92, "HISS": 3.69, "r²SCAN": 3.09}, "Marcus's_barrier_eV": {"HSE06": 2.14, "DD-r²SCAN": 2.47, "HISS": 1.86, "r²SCAN": "over 2.5"}, "emitted_light_eV": {"HSE06": 2.5, "DD-r²SCAN": 2.95, "HISS": 2.67, "r²SCAN": 2.41}, "its_width_at_0_K_eV": {"HSE06": 0.6, "DD-r²SCAN": 0.64, "HISS": 0.66, "r²SCAN": 0.56}, "absorbed_light_that_frees_the_carrier_eV": {"HSE06": 4.07, "DD-r²SCAN": 4.78, "HISS": 4.63, "r²SCAN": 3.6}, "doubts_on_the_cross_section": "In HSE06 the capture releases over three times its relaxation energy, where one vibration gives far too little, and other routes usually take over. A point charge overstates the repulsion of so heavy or weakly screened a carrier.", "direct_multiphonon_cross_section_at_300_K_cm²": {"HSE06": "under 1e-24", "DD-r²SCAN": "under 1e-24", "HISS": "under 1e-24", "r²SCAN": "under 1e-24"}, "in_HSE06": {"coupling_eV_per_u½Å": 0.0005, "coupling_taken_at": "v_N–v_Si(-3)", "Sommerfeld_factor_at_300_K": 1.1e-05}}, "hole_capture": {"reaction": "v_N–v_Si(-3) + h⁺ → v_N–v_Si(-2)", "centre": "attractive", "energy_released_eV": {"HSE06": 2.39, "DD-r²SCAN": 3.03, "HISS": 2.94, "r²SCAN": 1.9}, "barrier_rests_on_an_extended_curve_in": "HSE06, DD-r²SCAN, HISS and r²SCAN", "barrier_on_the_curves_eV": {"HSE06": "1.5 to 2.3, by where the extension begins"}, "Marcus's_barrier_eV": {"HSE06": 0.81, "DD-r²SCAN": 1.21, "HISS": 0.97, "r²SCAN": 0.72}, "emitted_light_eV": {"HSE06": 1.69, "DD-r²SCAN": 2.17, "HISS": 1.99, "r²SCAN": 1.39}, "its_width_at_0_K_eV": {"HSE06": 0.48, "DD-r²SCAN": 0.54, "HISS": 0.59, "r²SCAN": 0.45}, "absorbed_light_that_frees_the_carrier_eV": {"HSE06": 3.27, "DD-r²SCAN": 4.0, "HISS": 3.96, "r²SCAN": 2.58}, "doubts_on_the_cross_section": "An attractive centre often captures much faster through its hydrogen-like states.", "direct_multiphonon_cross_section_at_300_K_cm²": {"DD-r²SCAN": 5.6e-23, "HISS": 5.9e-21, "r²SCAN": 3.4e-19}, "its_range_among_the_hybrids_in_decades": 2.0, "in_HSE06": {"coupling_eV_per_u½Å": 0.018, "coupling_taken_at": "v_N–v_Si(-2)", "Sommerfeld_factor_at_300_K": 62.0}}, "agreement_between_methods": {"the_level_lies": {"in the gap's lower half": "HSE06, DD-r²SCAN, HISS and r²SCAN"}, "the_lower_barrier_on_the_curves_is": {"the hole's": "DD-r²SCAN, HISS and r²SCAN"}, "the_electron's_capture_is": {"inverted": "HSE06, DD-r²SCAN, HISS and r²SCAN"}, "the_hole's_capture_is": {"inverted": "HSE06, DD-r²SCAN, HISS and r²SCAN"}, "range_of_λ_among_the_hybrids_as_percent_of_its_mean": 22}, "atoms_in_HSE06": {"orbital_that_takes_the_carrier": "By Löwdin's projections at x = 0.5 and one k-point, which can make like atoms differ, it has 59% on N1 (mostly p), 9% on N2 (mostly p) and 8% on N3 (mostly p), and 3% on the half of the atoms that is furthest from the defect.", "bonds_and_near_distances_that_change_most_Å_from_-2_to_-3": ["N2–N3 3.107 → 3.199", "Si3–N1 1.713 → 1.635", "Si4–N1 1.713 → 1.635", "N3–N1 3.024 → 3.094", "N2–N1 3.023 → 3.092", "Si3–N4 1.725 → 1.761", "N5–Si4 1.725 → 1.760", "Si4–N7 1.743 → 1.776", "Si3–N6 1.743 → 1.776"], "shortest_distances_between_a_vacancy's_neighbours_Å": ["Si–Si 2.58 → 2.58 (3.00 in the perfect crystal)", "N–N 3.02 → 3.09 (2.81 in the perfect crystal)", "N–N 3.02 → 3.09 (2.81 in the perfect crystal)", "N–N 3.11 → 3.20 (2.91 in the perfect crystal)"], "columns": "atom | place at x = 0, in Å from the defect's middle | move to x = 1, in Å | moments at x = 0 and 1, in μB | Bader charges likewise", "nearest_atoms": ["Si1 | 2.11 0.01 0.00 | -0.01 0.01 0.00 | 0.00 0.00 | 2.39 2.38", "Si2 | 0.56 -2.05 0.00 | -0.04 0.02 0.00 | 0.00 0.00 | 2.35 2.35", "Si3 | -2.88 -0.98 -1.47 | 0.03 0.01 0.08 | 0.04 0.00 | 3.18 3.17", "Si4 | -2.88 -0.98 1.48 | 0.03 0.01 -0.08 | 0.04 0.00 | 3.18 3.17", "N4 | -2.09 -0.51 -2.94 | 0.00 0.01 0.03 | 0.00 0.00 | -2.40 -2.40", "N5 | -2.09 -0.51 2.94 | 0.00 0.01 -0.03 | 0.00 0.00 | -2.40 -2.40", "N6 | -4.48 -0.28 -1.46 | -0.01 -0.03 0.00 | 0.00 0.00 | -2.40 -2.40", "N7 | -4.48 -0.28 1.46 | -0.02 -0.03 0.00 | 0.00 0.00 | -2.40 -2.40"]}, "curves_in_HSE06": {"columns": "x | Q in u½Å | the cell's energy in eV above its own minimum, of v_N–v_Si(-2) | of v_N–v_Si(-3). Brackets mark a point that the curve leaves out, as one charge's electrons are changing their state there or before it, and a dash one that wasn't obtained.", "points": ["-2.07 | -2.80 | 2.597 | 5.892", "-1.52 | -2.06 | 1.400 | 4.062", "-1.00 | -1.36 | 0.604 | 2.612", "-0.50 | -0.68 | 0.150 | 1.494", "0.00 | 0.00 | 0.000 | 0.672", "0.25 | 0.34 | 0.035 | 0.381", "0.50 | 0.68 | 0.136 | 0.170", "0.75 | 1.02 | 0.292 | 0.043", "1.00 | 1.36 | 0.489 | 0.000", "1.45 | 1.97 | 0.922 | 0.143", "1.93 | 2.61 | (1.532) | 0.604", "2.41 | 3.26 | – | 1.403", "2.91 | 3.94 | – | 2.602"]}, "host_crystal": {"primitive_cell_Å": ["0.0000 0.0000 -2.9061", "3.8027 -6.5865 0.0000", "-7.6055 0.0000 0.0000"], "supercell_matrix": [[0, 2, 1], [0, 1, -1], [-4, -1, 0]], "nearest_image_Å": 13.2, "means_over_directions_in_r²SCAN": {"optical_permittivity": 4.02, "static_permittivity": 7.75, "mean_longitudinal_optical_phonon_meV": 130}, "masses_of_one_band_and_valley_in_HSE06": {"electron": {"density_of_states": 0.71, "harmonic_mean": 0.47}, "hole": {"density_of_states": 1.0, "harmonic_mean": 0.96}}}, "notes_on_the_results": {"notes_with_values_in_HSE06_unless_they_name_another_method": ["v_N–v_Si(-2) is never the lowest charge (a negative U), by at least 0.00 eV: -1 and -3 are equal at 2.39 eV from the valence band's edge, though their lowest states and its own aren't all on one kind of site."]}, "run_times": ["HSE06 relaxation and search for lower electronic states in our DFT code, 3 runs (166 atoms): 16 to 19 s each on one H100.", "HSE06 in our DFT code: both charges' relaxations, the points of both curves, and the searches for lower electronic states (166 atoms): 112 s on one H100.", "HSE06 relaxation of the perfect supercell, and band edges in the primitive cell, in our DFT code (168 atoms): 27 s on one H200.", "HSE06 electron–phonon couplings with the band edges in our DFT code (166 atoms): 128 s on one H100.", "DD-r²SCAN in our DFT code: both charges' relaxations, the points of both curves, and the searches for lower electronic states (166 atoms): 155 s on one H100.", "DD-r²SCAN relaxation of the perfect supercell, and band edges in the primitive cell, in our DFT code (168 atoms): 17 s on one H200.", "HISS in our DFT code: both charges' relaxations, the points of both curves, and the searches for lower electronic states (166 atoms): 152 s on one H100.", "HISS relaxation of the perfect supercell, and band edges in the primitive cell, in our DFT code (168 atoms): 37 s on one H200.", "r²SCAN in our DFT code: both charges' relaxations, the points of both curves, and the searches for lower electronic states (166 atoms): 412 s on 32 vCPUs (Intel Xeon).", "r²SCAN relaxation of the perfect supercell, and band edges in the primitive cell, in our DFT code (168 atoms): 12 s on 32 vCPUs (AMD EPYC)."]}